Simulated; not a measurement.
{"formula": "PbSnTe2", "space_group": "R3m", "property": "spin–orbit splittings at the band edges", "method": {"name": "r²SCAN with spin–orbit coupling", "program": "dft", "known_error": "In our tests on 11 semiconductors with no atom heavier than tellurium, r²SCAN's split-off energies were typically 5% under the measured ones (in Carrier and Wei, arXiv:cond-mat/0403409), while its gaps are usually too narrow, and its spin splittings have had only one test against measurement (Sakano et al., arXiv:1205.3005)."}, "notes": ["The bands, and so the gap, were made self-consistent with spin–orbit coupling, with no atom moved.", "The remaining notes are on the crystal's structure and ground state.", "Without spin–orbit coupling, the gap in r²SCAN+rVV10 of a compound of Pb, Bi or Po can be far wider than the real one, as it is in PbTe and Bi₂Te₃.", "With spin–orbit coupling a gap in r²SCAN+rVV10 is usually too narrow, so it needn't be nearer the real one than the gap without."], "caution": "The crystal's structure or ground state is in some doubt; see the notes after the results.", "structure": {"cell": {"a": 4.42, "c": 24.235}, "sites": [["Pb", "3a", 0, 0, 0], ["Sn", "3a", 0, 0, 0.172], ["Te", "3a", 0, 0, 0.5937], ["Te", "3a", 0, 0, 0.7713]], "relaxed_in": "r²SCAN+rVV10", "starting_structure": "a calculated one from the Alexandria database"}, "values": {"r²SCAN_gap_without_the_coupling_eV": 0.36, "r²SCAN_gap_with_the_coupling_eV": 0.0}, "ground_state": {"method": "r²SCAN+rVV10", "program": "dft", "energy_above_hull_meV_per_atom": 58, "magnetic_order": "none"}, "notes_on_the_results": {"notes": ["With the coupling any gap is under 0.05 eV in this functional, so there are no band edges to tell of.", "HSE06 with the coupling keeps a gap, of 0.17 eV.", "The remaining notes are on the crystal's structure and ground state.", "Another structure of this formula, one from the Materials Project in space group R-3m, lies 53 meV per atom below the crystal."]}, "run_times": {"this_property": ["r²SCAN single point, 2 runs (4 atoms): 5 s (75 k-points) and 8 s (338 k-points) on 4 vCPUs (AMD EPYC).", "r²SCAN single point with band energies, 4 runs (4 atoms, 196 k-points): from 7 s (bands at 26 k-points) to 13 s (bands at 99 k-points) on 4 vCPUs (AMD EPYC), summing to 36 s.", "r²SCAN+SOC single point with band energies (4 atoms, 108 k-points, with a search for the band edges over many further k-points): 15 s on 16 vCPUs (AMD EPYC).", "Together these used 7.3 vCPU-minutes."]}}